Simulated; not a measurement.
{"formula": "ScGa(BO3)2", "space_group": "R-3", "property": "surface energy and band edges", "of": {"face": "(1 0 -1 1)", "termination": "half a plane of Ga, with O at 0.14 Å beneath it as cut"}, "method": {"name": "r²SCAN on a slab, with HSE06 for the band edges that are marked so", "program": "dft", "known_error": "In our tests on ten faces, ionisation energies were on average 0.4 eV off in HSE06 and 0.8 in r²SCAN, and up to 1.1 and 1.7 too low (MgO), and seven faces' affinities 0.3 and 0.4 eV off on average, and up to 0.9 and 1.2; the surface energy is untested."}, "notes": ["The band edges are the crystal's own, and leave out the face's states in the gap.", "The cut leaves half of one plane on each side, and a face that ends in a whole plane can have very different values.", "The cut breaks 12.6 Ga–O (1.99 Å) and 8.4 B–O (1.38 Å) bonds per nm², for the two new faces together.", "The slab is bare and stoichiometric. A learned potential (PET-OMat) chose its cut and starting positions, from which r²SCAN relaxed it, with its middle held. A reconstruction may have been missed.", "The remaining notes are on the crystal's structure and ground state.", "The gap in r²SCAN is typically 20 to 30% too narrow, by our tests."], "caution": "Some of these results are doubtful; see the notes after them.", "structure": {"cell": {"a": 4.659, "c": 14.808}, "sites": [["Sc", "3a", 0, 0, 0], ["Ga", "3b", 0, 0, 0.5], ["B", "6c", 0, 0, 0.2442], ["O", "18f", 0.0129, 0.3018, 0.2461]], "relaxed_in": "r²SCAN", "starting_structure": "a calculated one, made by putting other elements into a structure from the Materials Project or the Crystallography Open Database and relaxing it with the learned potential PET-OMat", "slab": {"atoms": 100, "thickness_A": 19.5, "surface_cell": {"a": 5.62, "b": 8.66, "gamma": 101.7}}}, "values": {"surface_energy_J_per_m2": 1.39, "ionisation_energy_eV": 8.57, "electron_affinity_eV": 3.53, "ionisation_energy_hse06_eV": 9.47, "electron_affinity_hse06_eV": 2.96, "gap_at_face_eV": 4.56, "filled_surface_states_above_valence_top_eV": 0.48, "tensile_surface_stress_averaged_over_directions_N_per_m": -0.3, "outer_atoms_move_out_from_slab_middle_A": {"Ga": -0.29}}, "ground_state": {"method": "r²SCAN", "program": "dft", "energy_above_hull_meV_per_atom": 0, "magnetic_order": "none"}, "notes_on_the_results": {"notes": ["Relaxing forms new B–O bonds of 1.37 Å in place of severed ones.", "It moves O atoms by up to 2.5 Å, so the values are of a face that has rearranged, and may no longer end as it was cut."]}, "run_times": {"this_property": ["The learned potential PET-OMat, first guess at the structure, which DFT may not use (10 atoms): 12 s on 4 vCPUs (AMD EPYC).", "The learned potential PET-OMat, screening and relaxations of candidate slabs, 3 runs (at most 128 atoms): from 87 s (1 face) to 14 min (13 faces) on 16 vCPUs (AMD EPYC), summing to 18 min.", "r²SCAN relaxation in a fixed cell (40 atoms, 12 k-points, cell with vacuum, 6 steps): 11 s on 16 vCPUs (AMD EPYC).", "r²SCAN single point (40 atoms, 15 k-points, cell with vacuum): 9 s on 16 vCPUs (Intel Xeon 6975P-C).", "r²SCAN single point (10 atoms, 135 k-points): 7 s on 4 vCPUs (Intel Xeon 6975P-C).", "r²SCAN relaxation in a fixed cell, 5 runs (cell with vacuum): from 22 s (60 atoms, 6 k-points, 6 steps) to 43 s (50 atoms, 12 k-points, 6 steps) on 16 vCPUs (Intel Xeon), summing to 2.7 min.", "r²SCAN single point, 7 runs: from 11 s (20 atoms, 84 k-points) to 34 s (50 atoms, 20 k-points, cell with vacuum) on 16 vCPUs (Intel Xeon), summing to 2.9 min.", "r²SCAN single point, 3 runs: from 10 s (10 atoms, 140 k-points) to 30 s (40 atoms, 6 k-points, cell with vacuum) on 4 vCPUs (Intel Xeon), summing to 60 s.", "r²SCAN single point with band energies, 3 runs (cell with vacuum): from 62 s (50 atoms, 20 k-points, bands at 38 k-points) to 2.6 min (100 atoms, 12 k-points, bands at 29 k-points) on 16 vCPUs (Intel Xeon), summing to 4.8 min.", "r²SCAN single point with band energies, 2 runs (10 atoms, bands at 1 k-point): 5 s (4×4×4 k-mesh) and 5 s (81 k-points) on 4 vCPUs (Intel Xeon).", "HSE06 single point with band energies (10 atoms, 4×4×4 k-mesh, bands at 1 k-point): 11 s on 16 vCPUs (AMD EPYC).", "HSE06 single point, 3 runs (cell with vacuum): from 50 s (30 atoms, 9 k-points) to 3.5 min (60 atoms, 6 k-points) on 16 vCPUs (Intel Xeon), summing to 6.0 min.", "Together these used 9.4 vCPU-hours.", "These runs were for 3 cuts of its faces together."]}}